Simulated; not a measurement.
{"formula": "KGaSe3", "space_group": "P1", "property": "refractive index and optical absorption", "method": {"name": "r²SCAN+rVV10 by independent particles, moved to HSE06's gap, without excitons, local fields, phonons or spin–orbit coupling", "program": "dft", "known_error": "In our tests on 54 crystals with direct gaps over 1.2 eV, it missed the refractive index measured below the gap by 3% on average, while Abbe numbers were about a quarter too high, and absorption near the edge was often only half the measured."}, "notes": ["Local fields, which are strong in a molecule or a molecular ion, would lower the index most along its bonds, and can halve the birefringence.", "The onsets share the error of HSE06's gap. In our tests on 150 semiconductors to which it gave 1 to 4 eV, HSE06 missed the measured gap by 0.3 eV on average, and was up to about 1 eV too narrow in ionic ones.", "Coordinates of k are in the reciprocal axes of the conventional cell.", "The remaining notes are on the crystal's structure and ground state.", "The gap in r²SCAN+rVV10 is typically 20 to 30% too narrow, by our tests."], "caution": "Some of these results are doubtful; see the notes after them.", "values": {"refractive_index_at_long_wavelengths": 2.25, "electronic_permittivity": 5.08, "refractive_index_at_589_nm": 2.39, "refractive_index_at_589_nm_by_polarisation": {"at 37° from c": 2.23, "at 17° from b": 2.38, "at 31° from a": 2.55}, "birefringence_at_long_wavelengths": 0.275, "birefringence_at_589_nm": 0.325, "abbe_number": 11, "onset_of_direct_absorption_at_1_per_μm_eV": 2.86, "onset_above_band_gap_eV": 0.14, "onset_of_direct_absorption_at_10_per_μm_eV": 3.32, "direct_absorption_at_589_nm_per_μm": 0, "efficiency_of_an_ideal_solar_cell_0.5_μm_thick_by_direct_absorption_percent": 5.8}, "structure": {"cell": {"a": 6.899, "b": 7.124, "c": 7.405, "alpha": 112.32, "beta": 107.38, "gamma": 105.49}, "sites": [["K", "1a", 0, 0, 0], ["K", "1a", 0.4832, 0.7426, 0.3916], ["Ga", "1a", 0.3926, 0.2942, 0.6684], ["Ga", "1a", 0.902, 0.365, 0.6146], ["Se", "1a", 0.1759, 0.6972, 0.661], ["Se", "1a", 0.4733, 0.6782, 0.9076], ["Se", "1a", 0.5194, 0.269, 0.3945], ["Se", "1a", 0.6236, 0.207, 0.9113], ["Se", "1a", 0.9645, 0.4875, 0.9902], ["Se", "1a", 0.9961, 0.0556, 0.4812]], "relaxed_in": "r²SCAN+rVV10", "starting_structure": "a calculated one from the Alexandria database"}, "ground_state": {"method": "r²SCAN+rVV10", "program": "dft", "energy_above_hull_meV_per_atom": 34, "magnetic_order": "none"}, "notes_on_the_results": {"notes": ["Every transition is moved up by 0.68 eV, which makes the least direct gap 2.82 eV, as in HSE06. The band gap in HSE06 is 2.72 eV, and without phonons nothing is absorbed between the two.", "The transition across r²SCAN+rVV10's least direct gap, at a point near k = (0.03, 0.25, −0.27), is weak: its Kane energy 2|p|²/m is 0.16 eV, as a mean over polarisations. The first transition at that point whose mean Kane energy is 1 eV or more lies 1.32 eV higher.", "Some polarisation reaches 1 per μm at 2.84 eV, and at 2.93 eV all of them do, a spread of 0.10 eV. The first polarisation lies at 27° from c and the last at 16° from b, 85° apart.", "Up to 10 eV, the mean ε₂, smoothed by 0.1 eV, has peaks of 5.6 at 5.0 eV, 7.3 at 6.3 eV and 8.5 at 7.2 eV.", "Sunlight (AM1.5G) offers 3.8 mA/cm² above the band gap of 2.72 eV, of which a film 500 nm thick on a mirror, with no reflection at its front, absorbs 2.6 by direct transitions. With only the radiative loss of a perfect absorber with that gap, a film's efficiency would be 5.8%.", "Spin–orbit coupling, which is left out, narrows the band gap by 0.06 eV, and may move the onsets by as much.", "The remaining notes are on the crystal's structure and ground state.", "Learned potentials relaxed some other structures of this formula and put them higher, and DFT didn't calculate them, so one may still be lower."]}, "run_times": {"this_property": ["HSE06 single point with band energies (10 atoms, 36 k-points, bands at 9 k-points): 29 s on 16 vCPUs (AMD EPYC).", "r²SCAN+rVV10 single point with independent-particle optics (10 atoms, 4×4×4 k-mesh, 122 bands, k·p interpolation between the k-points): 3.3 min on 4 vCPUs (Intel Xeon).", "r²SCAN+rVV10 single point with independent-particle optics (10 atoms, 4×4×4 k-mesh, 1 k-point for the optics, 19 empty bands): 2.5 min on 4 vCPUs (Intel Xeon).", "Together these used 31 vCPU-minutes."]}}